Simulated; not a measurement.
{"formula": "BaPdPt", "space_group": "Imma", "property": "plasma frequency and Fermi velocity", "method": {"name": "r²SCAN", "program": "The DFT code and BoltzTraP2 26.3.1", "known_error": "In our tests on 28 metals, its plasma frequencies missed the measured ones by 13% in the median and were mostly too high, most of all in the magnets Fe and FeSn, at 1.7 and 2.6 times the measured."}, "notes": ["BoltzTraP2 interpolated the bands from 677 irreducible k-points. The sums over the Fermi surface are at 300 K, without spin–orbit coupling. The plasma frequency is Drude's, unscreened. All electrons are taken to have one mean free path λ, which isn't calculated. Correlations that make electrons heavier are left out."], "values": {"plasma_frequency_eV": 2.0, "rms_fermi_velocity_1e5_m_per_s": 3.68, "resistivity_times_mean_free_path_1e-16_ohm_m2": 49.1, "lowest_plasma_frequency_eV": 1.67, "highest_plasma_frequency_eV": 2.27, "resistivity_times_mean_free_path_along_best_axis_1e-16_ohm_m2": 39.5, "resistivity_times_mean_free_path_along_worst_axis_1e-16_ohm_m2": 67.2}, "structure": {"cell": {"a": 5.596, "b": 5.702, "c": 8.031}, "sites": [["Ba", "4e", 0, 0.25, 0.6228], ["Pd", "4a", 0, 0, 0], ["Pt", "4c", 0.25, 0.25, 0.25]], "relaxed_in": "r²SCAN", "starting_structure": "a calculated one from the Open Quantum Materials Database"}, "ground_state": {"method": "r²SCAN", "program": "dft", "energy_above_hull_meV_per_atom": 0, "magnetic_order": "none"}, "notes_on_the_results": {"notes": ["The plasma frequency is 2.27 eV along a, 2.02 along c and 1.67 along b, with a root mean square of 2.00. On their own k-mesh, these sums have 0.24 states per eV and atom at the Fermi level.", "The resistivity times λ is 39.5 × 10⁻¹⁶ Ω m² along a, 47.9 along c and 67.2 along b, with a harmonic mean of 49.1."]}, "run_times": {"this_property": ["r²SCAN single point with band energies (6 atoms, 7×7×7 k-mesh, bands at 102 k-points): 19 s on 4 vCPUs (AMD EPYC).", "r²SCAN single point with band energies, 4 runs (6 atoms, 7×7×7 k-mesh): from 10 s (bands at 677 k-points) to 13 s (bands at 320 k-points) on 16 vCPUs (AMD EPYC), summing to 46 s.", "BoltzTraP2, band interpolation and Boltzmann transport, 3 runs (6 atoms, 6 bands): from 5 s (102 irreducible k-points) to 7 s (677 irreducible k-points) on 4 vCPUs (AMD EPYC), summing to 18 s.", "Together these used 15 vCPU-minutes."]}}